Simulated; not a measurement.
{"material": "Cmcm Y₃Ge₄(001) on P2₁/m MoTe₂(001)", "family": "joints between two conductors", "design": {"substrate": "MoTe2 P2_1/m", "film": "Y3Ge4", "fit": 1}, "method": "One abrupt interface between two stoichiometric slabs in vacuum, at 0 K, with the film strained to the substrate. Indices are on the axes of each space group's standard setting. Each crystal was relaxed beforehand in r²SCAN+rVV10 in VASP. The learned potential PET-MAD ranked its faces and endings, and with D3 chose the arrangement, and but for magnetic metals and some other magnets set the film's thinning and inner displacements and each slab's far face, which DFT holds as they are. r²SCAN+rVV10 in our DFT code (PAW, 480 eV, dipole correction) relaxed up to 6 Å on each side of the interface, and the same atoms of each slab alone, for up to three pairs of endings. The values are those of the pair with the highest work of separation less the cost of its two cuts, which is the potential's less what the bare slabs gain in DFT.", "check_against_measurements": {"summary": "The works were compared with published values for 30 pairs. The 6 pairs of solid elements, whose values rest on estimated surface energies, were 0.27 J/m² off (root mean square), but the 24 of a metal on a carbide, nitride or boride, mostly measured as liquid drops and then raised by 28% (the median by which the solid metals' calculated surface energies exceed their liquids' measured surface tensions), were 1.3 J/m² too high on average, and their differences hardly beat predicting none (1.15 against 1.26 J/m²). The work functions of 41 faces, nearly all of elements, were 0.31 eV off, and 0.11 eV too low on average. Works between other compounds, and the distance, are unchecked. About a fifth of the library was added after this comparison: most of its magnets, ordered alloys and semimetals, every crystal of over 24 atoms, and those with Pr, Nd or a noble gas.", "properties": {"work of separation": {"bar": "missed, with an error in a change of 1.18 J/m², against a bar of 0.45 and 1.44 for predicting no change", "least_change_taken_as_resolved": "1.45 J/m²"}, "contact potential": {"bar": "missed, with an error in a change of 0.41 eV, against a bar of 0.30 and 0.82 for predicting no change", "least_change_taken_as_resolved": "0.45 eV"}}}, "warnings": ["Nothing tests how far the two crystals would react in time, or whether this interface could be grown. Other faces, endings or oxygen contents can give very different values."], "caution": "Some of these results are doubtful; see the notes after them.", "substrate": {"formula": "MoTe2", "space_group": "P2_1/m", "lattice_lengths_A": [6.331, 3.497, 14.167], "face": "(001)", "cells_in_the_ending": 1, "outer_planes_before_relaxing": "Te, Te at 0.6 Å, Mo₂ at 2.1 Å", "on_the_relaxed_bare_face": "each element's outermost atom lies at a depth of 0.0 Å for Te and 1.9 Å for Mo", "bare_work_function_eV": 4.77}, "film": {"formula": "Y3Ge4", "space_group": "Cmcm", "lattice_lengths_A": [4.066, 10.633, 14.208], "face": "(001)", "cells_in_the_ending": 1, "outer_planes_before_relaxing": "YGe, YGe at 2.2 Å", "on_the_relaxed_bare_face": "each element's outermost atom lies at a depth of 0.0 Å for Ge and 0.0 Å for Y", "note": "The lattice lengths are the unstrained crystal's, and the bare levels the strained film's.", "bare_work_function_eV": 3.08}, "fit": "6 cells of Y₃Ge₄(001) on 6 of MoTe₂(001), with [010] along [010], in 132.8 Å² and 156 atoms; the film is strained by +3.8% and −1.3% in the plane and −0.7% along its normal", "values": {"work_of_separation_J_per_m2": 0.85, "shortest_distance_across_A": 2.96, "contact_potential_eV": -1.69}, "standard_errors": {"contact_potential_eV": 0.01}, "definitions": {"work_of_separation_J_per_m2": "The energy to part the interface into two relaxed slabs, with the film still strained.", "shortest_distance_across_A": "The shortest distance between an atom of the substrate and one of the film.", "contact_potential_eV": "The film's work function less the substrate's, on the bare faces that join.", "standard_errors": "Rough allowances for tied endings, a field in a slab, charge in r²SCAN's bands or a semimetal's gap on the k-mesh. They aren't statistical, and leave out the method's own error."}, "search": ["the learned potential PET-MAD, with D3's dispersion, relaxed 96 placings of 6 pairs of endings, and has a work of separation of 1.03 J/m² for this one", "MoTe₂ ends, before relaxing and in one cell of its face, in Te, Te at 0.6 Å, Mo₂ at 2.1 Å", "Y₃Ge₄ ends, before relaxing and in one cell of its face, in YGe, YGe at 2.2 Å"], "other_endings": ["in the same DFT with MoTe₂ ending in another arrangement of the same planes, which ranks 0.00 J/m² behind: contact potential −1.67 eV and work of separation 0.85 J/m², with a bare work function of 4.75 eV for MoTe₂ and Y–Te nearest across (its joined cell's furthest atom, of Y, moved 0.53 Å)", "in the same DFT with Y₃Ge₄ ending in YGe, Ge at 1.5 Å, YGe at 3.0 Å, which ranks 0.23 J/m² behind: contact potential −0.77 eV and work of separation 0.72 J/m², with a bare work function of 4.01 eV for Y₃Ge₄ and Ge–Te nearest across (its joined cell's furthest atom, of Ge, moved 0.49 Å)", "another pair of endings ties with the first, in this ranking or in the potential's alone, so its values could have come first"], "bonding": "shortest distance across 2.96 Å (Y–Te, the film's atom first); contacts within 1.17 times their covalent radii and 0.7 Å of both atoms' shortest: Y–Te 10.5 per nm² at 2.96–3.79 Å", "structure": {"cell_A": [[10.492, 0.0, 0.0], [0.0, 12.662, 0.0], [0.0, 0.0, 40.32]], "symbols": "Te Te Mo Mo Te Te Te Te Mo Mo Te Te Te Te Mo Mo Te Te Te Te Mo Mo Te Te Te Te Mo Mo Te Te Te Te Mo Mo Te Te Te Te Mo Mo Te Te Te Te Mo Mo Te Te Te Te Mo Mo Te Te Te Te Mo Mo Te Te Te Te Mo Mo Te Te Te Te Mo Mo Te Te Ge Y Ge Y Ge Ge Y Ge Y Ge Y Ge Ge Y Ge Y Ge Y Ge Ge Y Ge Y Ge Y Ge Ge Y Ge Y Ge Y Ge Ge Y Ge Y Ge Y Ge Ge Y Ge Y Ge Y Ge Ge Y Ge Y Ge Y Ge Ge Y Ge Y Ge Y Ge Ge Y Ge Y Ge Y Ge Ge Y Ge Y Ge Y Ge Ge Y Ge Y Ge Y Ge Ge Y", "substrate_atoms": 72, "positions_from_the_learned_potential_A": [[0.88, 5.04, 7.1], [2.63, 1.9, 7.67], [2.63, 4.38, 9.05], [0.87, 0.33, 9.25], [0.88, 2.8, 10.6], [2.62, 6.0, 11.2], [2.64, 3.45, 14.17], [0.83, 6.5, 14.62], [0.78, 4.04, 16.05], [2.87, 1.75, 16.2], [2.59, 5.6, 17.56], [0.87, 2.22, 17.97], [0.88, 11.37, 7.1], [2.63, 8.23, 7.67], [2.63, 10.71, 9.05], [0.87, 6.66, 9.25], [0.88, 9.13, 10.6], [2.62, 12.33, 11.2], [2.66, 9.72, 14.03], [0.94, 0.28, 14.71], [0.97, 10.43, 16.01], [2.53, 8.05, 16.13], [2.72, 11.93, 17.56], [0.91, 8.81, 18.12], [4.38, 5.04, 7.1], [6.12, 1.9, 7.67], [6.12, 4.38, 9.05], [4.37, 0.33, 9.25], [4.37, 2.8, 10.6], [6.12, 6.0, 11.2], [6.13, 3.36, 14.12], [4.42, 6.53, 14.68], [4.46, 4.08, 16.11], [6.1, 1.74, 16.28], [6.21, 5.65, 17.59], [4.39, 2.48, 18.31], [4.38, 11.37, 7.1], [6.12, 8.23, 7.67], [6.12, 10.71, 9.05], [4.37, 6.66, 9.25], [4.37, 9.13, 10.6], [6.12, 12.33, 11.2], [6.13, 9.65, 14.04], [4.44, 0.2, 14.63], [4.42, 10.36, 15.99], [6.24, 8.07, 16.21], [6.12, 11.91, 17.6], [4.36, 8.67, 18.05], [7.87, 5.04, 7.1], [9.62, 1.9, 7.67], [9.62, 4.38, 9.05], [7.87, 0.33, 9.25], [7.87, 2.8, 10.6], [9.62, 6.0, 11.2], [9.61, 3.35, 14.05], [7.92, 6.55, 14.63], [7.9, 4.08, 16.01], [9.44, 1.69, 16.14], [9.61, 5.62, 17.62], [7.87, 2.44, 18.12], [7.87, 11.37, 7.1], [9.62, 8.23, 7.67], [9.62, 10.71, 9.05], [7.87, 6.66, 9.25], [7.87, 9.13, 10.6], [9.62, 12.33, 11.2], [9.64, 9.76, 14.12], [7.79, 0.17, 14.6], [7.8, 10.36, 16.02], [9.67, 8.08, 16.21], [9.58, 11.91, 17.56], [7.96, 8.76, 18.2], [3.94, 6.91, 33.22], [6.26, 4.8, 32.15], [8.52, 2.69, 31.95], [9.25, 4.8, 29.92], [6.86, 2.69, 30.02], [8.51, 2.69, 27.99], [6.29, 4.79, 27.81], [4.53, 6.93, 26.44], [8.0, 2.69, 25.08], [5.77, 4.82, 24.93], [5.05, 2.68, 22.94], [7.4, 4.86, 22.94], [5.79, 4.76, 20.97], [7.94, 2.7, 21.05], [9.19, 4.8, 33.22], [1.02, 2.69, 32.15], [3.27, 0.58, 31.95], [4.0, 2.69, 29.92], [1.61, 0.58, 30.02], [3.26, 0.58, 27.99], [1.05, 2.68, 27.81], [9.77, 4.82, 26.44], [2.75, 0.57, 25.07], [0.55, 2.69, 24.91], [10.32, 0.55, 22.9], [2.19, 2.69, 22.88], [0.49, 2.73, 21.05], [2.6, 0.62, 20.5], [3.94, 2.69, 33.22], [6.26, 0.58, 32.15], [8.52, 11.13, 31.95], [9.25, 0.58, 29.92], [6.86, 11.13, 30.02], [8.51, 11.13, 27.99], [6.29, 0.57, 27.81], [4.53, 2.71, 26.44], [8.0, 11.12, 25.08], [5.78, 0.57, 24.92], [5.07, 11.14, 22.85], [7.42, 0.5, 22.91], [5.82, 0.62, 20.96], [7.82, 11.17, 20.34], [9.19, 0.58, 33.22], [1.02, 11.13, 32.15], [3.27, 9.02, 31.95], [4.0, 11.13, 29.92], [1.61, 9.02, 30.02], [3.26, 9.02, 27.99], [1.05, 11.12, 27.81], [9.77, 0.59, 26.44], [2.76, 9.04, 25.07], [0.55, 11.12, 24.89], [10.31, 9.05, 22.84], [2.17, 11.17, 22.81], [0.53, 11.18, 20.88], [2.63, 9.03, 20.7], [3.94, 11.13, 33.22], [6.26, 9.02, 32.15], [8.52, 6.91, 31.95], [9.25, 9.02, 29.92], [6.86, 6.91, 30.02], [8.51, 6.91, 27.99], [6.29, 9.01, 27.81], [4.53, 11.15, 26.44], [7.99, 6.95, 25.08], [5.8, 9.04, 24.87], [5.07, 6.93, 22.88], [7.43, 9.04, 22.81], [5.75, 9.02, 20.94], [7.87, 6.83, 20.6], [9.19, 9.02, 33.22], [1.02, 6.91, 32.15], [3.27, 4.8, 31.95], [4.0, 6.91, 29.92], [1.61, 4.8, 30.02], [3.26, 4.8, 27.99], [1.05, 6.9, 27.81], [9.77, 9.04, 26.44], [2.75, 4.82, 25.08], [0.54, 6.95, 24.9], [10.31, 4.84, 22.95], [2.18, 6.92, 22.85], [0.54, 6.87, 20.94], [2.65, 4.8, 20.66]], "relaxed_positions_A": [[0.88, 5.04, 7.1], [2.63, 1.9, 7.67], [2.63, 4.38, 9.05], [0.87, 0.33, 9.25], [0.88, 2.8, 10.6], [2.62, 6.0, 11.2], [2.67, 3.41, 14.24], [0.84, 6.47, 14.72], [0.83, 3.99, 16.13], [2.88, 1.71, 16.28], [2.58, 5.58, 17.69], [0.88, 2.16, 18.04], [0.88, 11.37, 7.1], [2.63, 8.23, 7.67], [2.63, 10.71, 9.05], [0.87, 6.66, 9.25], [0.88, 9.13, 10.6], [2.62, 12.33, 11.2], [2.59, 9.7, 14.17], [0.9, 0.27, 14.8], [0.86, 10.42, 16.14], [2.4, 8.04, 16.26], [2.7, 11.91, 17.65], [0.87, 8.83, 18.26], [4.38, 5.04, 7.1], [6.12, 1.9, 7.67], [6.12, 4.38, 9.05], [4.37, 0.33, 9.25], [4.37, 2.8, 10.6], [6.12, 6.0, 11.2], [6.1, 3.39, 14.23], [4.4, 6.58, 14.87], [4.43, 4.06, 16.22], [6.09, 1.72, 16.37], [6.24, 5.65, 17.72], [4.37, 2.42, 18.39], [4.38, 11.37, 7.1], [6.12, 8.23, 7.67], [6.12, 10.71, 9.05], [4.37, 6.66, 9.25], [4.37, 9.13, 10.6], [6.12, 12.33, 11.2], [6.16, 9.64, 14.17], [4.43, 0.15, 14.71], [4.4, 10.31, 16.08], [6.35, 8.05, 16.31], [6.13, 11.87, 17.67], [4.34, 8.62, 18.1], [7.87, 5.04, 7.1], [9.62, 1.9, 7.67], [9.62, 4.38, 9.05], [7.87, 0.33, 9.25], [7.87, 2.8, 10.6], [9.62, 6.0, 11.2], [9.6, 3.35, 14.16], [7.93, 6.52, 14.71], [7.88, 4.04, 16.12], [9.4, 1.69, 16.24], [9.59, 5.59, 17.72], [7.85, 2.41, 18.24], [7.87, 11.37, 7.1], [9.62, 8.23, 7.67], [9.62, 10.71, 9.05], [7.87, 6.66, 9.25], [7.87, 9.13, 10.6], [9.62, 12.33, 11.2], [9.64, 9.72, 14.18], [7.8, 0.16, 14.69], [7.89, 10.35, 16.12], [9.65, 8.07, 16.33], [9.55, 11.94, 17.7], [7.97, 8.74, 18.34], [3.98, 6.89, 33.38], [6.3, 4.78, 32.3], [8.55, 2.67, 32.1], [9.29, 4.78, 30.07], [6.89, 2.67, 30.17], [8.54, 2.67, 28.14], [6.33, 4.77, 27.96], [4.56, 6.9, 26.59], [8.0, 2.66, 25.25], [5.77, 4.8, 25.1], [5.03, 2.65, 23.16], [7.38, 4.83, 23.08], [5.81, 4.68, 21.13], [7.96, 2.66, 21.19], [9.23, 4.78, 33.38], [1.05, 2.67, 32.3], [3.31, 0.56, 32.1], [4.04, 2.67, 30.07], [1.65, 0.56, 30.17], [3.3, 0.56, 28.14], [1.08, 2.66, 27.96], [9.81, 4.79, 26.59], [2.74, 0.55, 25.24], [0.55, 2.67, 25.08], [10.3, 0.55, 23.1], [2.15, 2.67, 23.05], [0.55, 2.73, 21.19], [2.56, 0.61, 20.6], [3.98, 2.67, 33.38], [6.3, 0.56, 32.3], [8.55, 11.11, 32.1], [9.29, 0.56, 30.07], [6.89, 11.11, 30.17], [8.54, 11.11, 28.14], [6.33, 0.55, 27.96], [4.56, 2.68, 26.59], [8.0, 11.09, 25.25], [5.78, 0.53, 25.08], [5.04, 11.1, 23.04], [7.38, 0.47, 23.04], [5.8, 0.59, 21.09], [7.76, 11.17, 20.45], [9.23, 0.56, 33.38], [1.05, 11.11, 32.3], [3.31, 9.0, 32.1], [4.04, 11.11, 30.07], [1.65, 9.0, 30.17], [3.3, 9.0, 28.14], [1.08, 11.1, 27.96], [9.81, 0.57, 26.59], [2.76, 9.02, 25.22], [0.55, 11.1, 25.04], [10.28, 9.02, 23.02], [2.13, 11.15, 22.95], [0.52, 11.16, 21.01], [2.62, 9.01, 20.83], [3.98, 11.11, 33.38], [6.3, 9.0, 32.3], [8.55, 6.89, 32.1], [9.29, 9.0, 30.07], [6.89, 6.89, 30.17], [8.54, 6.89, 28.14], [6.33, 8.99, 27.96], [4.56, 11.13, 26.59], [8.0, 6.92, 25.25], [5.8, 9.01, 25.02], [5.04, 6.9, 23.07], [7.39, 9.01, 22.95], [5.75, 8.97, 21.06], [7.82, 6.74, 20.71], [9.23, 9.0, 33.38], [1.05, 6.89, 32.3], [3.31, 4.78, 32.1], [4.04, 6.89, 30.07], [1.65, 4.78, 30.17], [3.3, 4.78, 28.14], [1.08, 6.88, 27.96], [9.81, 9.02, 26.59], [2.74, 4.8, 25.25], [0.55, 6.94, 25.06], [10.29, 4.81, 23.16], [2.15, 6.9, 22.99], [0.54, 6.85, 21.07], [2.64, 4.79, 20.79]], "largest_force_eV_per_A": 0.065}, "notes_on_the_results": {"warnings": ["MoTe₂ has few states at its Fermi level, which its faces, strain or doping can therefore move, and it's calculated without spin–orbit coupling."]}, "run_times": ["structure search with the learned potential PET-MAD and D3 (156 atoms): 395 s on 16 vCPUs (AMD EPYC).", "r²SCAN+rVV10 relaxation of a slab in our DFT code, 7 runs (72 to 156 atoms): 47 to 974 s each on 16 vCPUs (AMD EPYC, Intel Xeon).", "r²SCAN+rVV10 single point of a slab in our DFT code, 5 runs (84 to 156 atoms): 162 to 804 s each on 60 vCPUs (AMD EPYC, Intel Xeon).", "r²SCAN+rVV10 single point of a slab in our DFT code, 2 runs (72 atoms): 142 to 202 s each on 16 vCPUs (AMD EPYC)."]}